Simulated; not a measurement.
{"formula": "VMoRh6", "space_group": "P4/mmm", "property": "plasma frequency and Fermi velocity", "method": {"name": "r²SCAN", "program": "The DFT code and BoltzTraP2 26.3.1", "known_error": "In our tests on 28 metals, its plasma frequencies missed the measured ones by 13% in the median and were mostly too high, most of all in the magnets Fe and FeSn, at 1.7 and 2.6 times the measured."}, "notes": ["BoltzTraP2 interpolated the bands from 1125 irreducible k-points. The sums over the Fermi surface are at 300 K, without spin–orbit coupling. The plasma frequency is Drude's, unscreened. All electrons are taken to have one mean free path λ, which isn't calculated. Correlations that make electrons heavier are left out."], "structure": {"cell": {"a": 5.377, "c": 3.804}, "sites": [["V", "1a", 0, 0, 0], ["Mo", "1c", 0.5, 0.5, 0], ["Rh", "2f", 0, 0.5, 0], ["Rh", "4k", 0.2487, 0.2487, 0.5]], "relaxed_in": "r²SCAN", "starting_structure": "a calculated one from the Alexandria database"}, "values": {"plasma_frequency_eV": 5.45, "rms_fermi_velocity_1e5_m_per_s": 5.15, "resistivity_times_mean_free_path_1e-16_ohm_m2": 9.14, "lowest_plasma_frequency_eV": 5.22, "highest_plasma_frequency_eV": 5.56, "resistivity_times_mean_free_path_along_best_axis_1e-16_ohm_m2": 8.88, "resistivity_times_mean_free_path_along_worst_axis_1e-16_ohm_m2": 9.73}, "ground_state": {"method": "r²SCAN", "program": "dft", "energy_above_hull_meV_per_atom": 29, "magnetic_order": "none"}, "notes_on_the_results": {"notes": ["The plasma frequency is 5.56 eV in the ab plane and 5.22 along c, with a root mean square of 5.45. On their own k-mesh, these sums have 0.59 states per eV and atom at the Fermi level.", "The resistivity times λ is 8.88 × 10⁻¹⁶ Ω m² in the ab plane and 9.73 along c, with a harmonic mean of 9.14."]}, "run_times": {"this_property": ["r²SCAN single point with band energies, 2 runs (8 atoms, 384 k-points): 14 s (bands at 184 k-points) and 19 s (bands at 80 k-points) on 4 vCPUs (Intel Xeon).", "r²SCAN single point with band energies, 6 runs (8 atoms, 384 k-points): from 9 s (bands at 320 k-points) to 18 s (bands at 562 k-points) on 16 vCPUs, summing to 83 s.", "BoltzTraP2, band interpolation and Boltzmann transport, 4 runs (8 atoms, 13 bands): from 6 s (80 irreducible k-points) to 19 s (1,125 irreducible k-points) on 4 vCPUs (Intel Xeon), summing to 43 s.", "Together these used 27 vCPU-minutes."]}}